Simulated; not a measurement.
{"formula": "Cr7C3", "space_group": "Pnma", "property": "surface energy and work function", "of": {"face": "(0 0 1)", "termination": "Cr, with 2 Cr at 0.16 Å beneath it as cut"}, "method": {"name": "r²SCAN on a slab", "program": "dft"}, "notes": ["The cut breaks 51.2 Cr–Cr (2.52 to 2.68 Å) and 25.6 Cr–C (2.05 to 2.52 Å) bonds per nm², for the two new faces together.", "The slab is bare and stoichiometric. A learned potential (PET-OMat) chose its cut and starting positions, from which r²SCAN relaxed it.", "The remaining notes are on the crystal's structure and ground state.", "r²SCAN puts the magnetic metals Cr, Fe and Co too low in energy beside many of their compounds, so one that has been made can seem unstable, most of all where that element is among its competing phases.", "r²SCAN can give a metal moments that are too large, or that the real one lacks, and can choose the wrong order."], "caution": "Some of these results are doubtful; see the notes after them.", "structure": {"cell": {"a": 4.501, "b": 6.944, "c": 11.961}, "sites": [["Cr", "4c", 0.0566, 0.25, 0.1235], ["Cr", "4c", 0.2561, 0.25, 0.7027], ["Cr", "4c", 0.2704, 0.25, 0.9141], ["Cr", "8d", 0.0485, 0.0642, 0.3103], ["Cr", "8d", 0.2527, 0.0665, 0.5171], ["C", "4c", 0.4584, 0.25, 0.063], ["C", "8d", 0.035, 0.0319, 0.8486]], "relaxed_in": "r²SCAN", "starting_structure": "a measured one from the Crystallography Open Database", "slab": {"atoms": 40, "thickness_A": 12.0, "surface_cell": {"a": 4.5, "b": 6.94, "gamma": 90.0}}}, "values": {"surface_energy_J_per_m2": null, "work_function_eV": null}, "ground_state": {"method": "r²SCAN", "program": "dft", "energy_above_hull_meV_per_atom": 77, "magnetic_order": "antiferromagnetic"}, "notes_on_the_results": {"notes": ["The slab, or the cell that it's set against, may not have kept the crystal's state of spins and orbitals. So its figures are unreliable, and none is given as a value."], "on_the_method": {"known_error": "None applies, since it gives no value."}}, "run_times": {"this_property": ["The learned potential PET-OMat, first guess at the structure, which DFT may not use (40 atoms): 13 s on 4 vCPUs (AMD EPYC).", "The learned potential PET-OMat, screening and relaxations of candidate slabs, 6 runs: from 14 s (at most 96 atoms) to 5.1 min (at most 127 atoms, 7 faces) on 16 vCPUs (AMD EPYC), summing to 14 min.", "r²SCAN relaxation in a fixed cell, with its SCF unconverged, 2 runs (120 atoms, 24 k-points, spin-polarised, cell with vacuum): 2.4 to 4.3 h each on 32 vCPUs (AMD EPYC).", "r²SCAN relaxation in a fixed cell, with its SCF unconverged, 5 runs (spin-polarised, cell with vacuum): from 28 min (40 atoms, 48 k-points) to 4.4 h (80 atoms, 32 k-points) on 16 vCPUs (AMD EPYC), summing to 14 h.", "r²SCAN relaxation in a fixed cell, out of memory, 3 runs (spin-polarised, cell with vacuum): from 9 s (120 atoms, 24 k-points) to 11 s (80 atoms, 32 k-points) on 32 vCPUs (AMD EPYC), summing to 29 s.", "r²SCAN relaxation in a fixed cell (40 atoms, 48 k-points, spin-polarised, cell with vacuum, 12 steps): 3.3 h on 32 vCPUs (AMD EPYC).", "r²SCAN single point, 2 runs (40 atoms, spin-polarised): 4.6 min (96 k-points, cell with vacuum) and 17 min (576 k-points) on 16 vCPUs (AMD EPYC).", "Together these used 556 vCPU-hours.", "These runs were for 4 cuts of its faces together."]}}